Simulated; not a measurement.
{"formula": "CsAg5Te3", "space_group": "P4_2/mnm", "property": "the gap in a hybrid made for molecules, with unscreened exchange at long range", "method": {"name": "a long-range corrected hybrid, starting from the crystal as relaxed in r²SCAN+rVV10", "program": "dft", "settings": {"hybrid": "CAM-B3LYP"}, "run_in": "CAM-B3LYP", "as_run": ["The DFT code calculated the crystal as relaxed in r²SCAN+rVV10, with no atom moved, in CAM-B3LYP, which has 19% exact exchange at short range and 65% at long range, with parameters fitted to molecules."], "in_general": "CAM-B3LYP (Yanai et al., 2004) and LC-ωPBE (Vydrov and Scuseria, 2006) lack a crystal's screening. Spin–orbit coupling and zero-point motion are left out. Allowing for those, in our tests CAM-B3LYP's gaps were 1 to 3 eV too wide in semiconductors and main-group oxides, and LC-ωPBE's 4 to 5, reaching 5 and 7 with partly filled d shells. CAM-B3LYP was within about 1 eV in alkali halides and alkaline-earth fluorides. The DFT code gives the levels and the moments. Our own scripts find the band edges, taking levels between the k-mesh's points from a like hybrid of shorter range.", "caveats": ["Spin–orbit coupling, which is left out, may narrow this gap. In our tests on 257 tellurides, pooled over methods from PBE and r²SCAN to hybrids and G₀W₀, it took 0.2 eV off the gap in the median, and up to 0.6."]}, "notes": ["The DFT code calculated the crystal as relaxed in r²SCAN+rVV10, with no atom moved, in CAM-B3LYP, which has 19% exact exchange at short range and 65% at long range, with parameters fitted to molecules."], "values": {"band_gap_by_CAM-B3LYP_in_eV": 2.82}, "structure": {"cell": {"a": 14.619, "c": 4.547}, "sites": [["Cs", "4f", 0.1114, 0.1114, 0], ["Ag", "4g", 0.1802, 0.8198, 0], ["Ag", "8i", 0.0143, 0.3977, 0], ["Ag", "8i", 0.211, 0.415, 0], ["Te", "4f", 0.3998, 0.3998, 0], ["Te", "8i", 0.1765, 0.6146, 0]], "relaxed_in": "r²SCAN+rVV10", "starting_structure": "a measured one from the Crystallography Open Database"}, "notes_on_the_results": {"notes": ["Band gap (CAM-B3LYP): 2.82 eV, direct, at Γ. Spin–orbit coupling, which is left out, may narrow this gap. In our tests on 257 tellurides, pooled over methods from PBE and r²SCAN to hybrids and G₀W₀, it took 0.2 eV off the gap in the median, and up to 0.6. r²SCAN+rVV10's own gap is 0.17 eV, and direct."]}, "run_times": {"this_calculation": ["CAM-B3LYP single point (36 atoms, 6 k-points): 4.1 min on 32 vCPUs (AMD EPYC).", "The DFT code, double-range-separated hybrid single point with band energies, 2 runs (36 atoms, 6 k-points): 4.8 min (bands at 3 k-points) and 5.4 min (bands at 2 k-points) on 32 vCPUs (AMD EPYC).", "Together these used 7.7 vCPU-hours."]}}